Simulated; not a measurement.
{"material": "amorphous SiO₂/largely crystalline HfO₂ with an oxide layer of 75% Sn and 25% Li", "family": "dipole layers between amorphous silica and largely crystalline hafnia", "design": {"dopant": "Sn", "codopant": "Li", "share": 25}, "added_cations_1e14_per_cm2": {"Li": 1.81, "Sn": 5.44}, "method": "Learned potentials made this structure. NEP89 quenched the two films, and PET-MAD relaxed them, and then, with every mass set to 25 u, melted the middle of the stack at 5000 K, held it at 3200 K for 4.5 ps, cooled it to 1400 K in 9 ps and then to 100 K, and relaxed it. r²SCAN at 500 eV (PAW, Γ point, dipole correction) then relaxed it for up to 12 steps, towards 0.12 eV/Å. Atoms tagged 0 stayed where the potentials put them, and those tagged 2 moved as one body. The undoped stacks' and crystalline oxides' values were calculated beforehand in the DFT code, with the same PAW files. A threshold shift is the vacuum step of a blank, which is the same stack with a layer of HfO₂, less this stack's.", "check_against_measurements": "This method missed its check: for six elements, differences between mean shifts were 0.32 V off, where 0.25 was allowed and predicting no change gives 0.44. That supports a large change's direction, and not its size. The other quantities are unchecked. No measured shift was compared for Li. No measured shift was compared for Sn.", "limits": "There is no silicon channel, gate metal or fixed charge, and the layer was put at the interface by hand. The potentials have no explicit long-range electrostatics. PET-MAD's energies favour large dipoles more than r²SCAN's do, so it probably exaggerates differences between layers. The slab's free faces can set its gap. The melt's height is fixed by an assumed volume for each oxide, which the added thickness mostly repeats.", "note": "This is one small glass. Its step scatters from glass to glass by 0.6 to 1.2 V, depending on the layer, so only the mean of many is a prediction. A state's shares are as the DFT code divides it among the atoms, and another division would give other shares.", "zero_of_the_shifts": "The blank only adds HfO₂ to HfO₂, which should shift nothing, yet its vacuum step lies 0.26 ± 0.05 V from that of the stack with no layer, for an unknown cause. So the zero of these shifts is unsure by about that much, and those from the blank were mostly more negative than the measured ones.", "threshold_shift_of_all_cells_V": {"mean": -0.307, "standard_error": 0.076, "cells": 122, "mean_from_the_stack_with_no_layer": -0.059}, "r2SCAN": {"vacuum_step_hafnia_less_silica_eV": -0.833, "slab_gap_eV": 2.183, "highest_filled_state_shares": {"O": 0.92, "Si": 0.06, "Hf": 0.0, "Li": 0.02, "Sn": 0.0}, "lowest_empty_state_shares": {"O": 0.57, "Si": 0.03, "Hf": 0.03, "Li": 0.01, "Sn": 0.36}, "threshold_shift_V": -0.257, "largest_force_left_eV_per_angstrom": 0.117, "dopants": {"Li": {"effective_coordination_number": 3.36, "oxygen_bond_angstrom": 1.947, "share_of_its_oxygens_on_Si": 0.75, "share_of_its_oxygens_on_Hf": 0.12}, "Sn": {"effective_coordination_number": 4.71, "oxygen_bond_angstrom": 2.007, "share_of_its_oxygens_on_Si": 0.18, "share_of_its_oxygens_on_Hf": 0.68}}, "Si_O_Si_bridges": 44, "oxygens_on_one_Si": 8, "O_O_bonds": 0}, "structure_from_the_learned_potentials": {"cell_angstrom": [10.5, 10.5, 29.0], "elements": "O O O Si O O Si Si O O O O O O Si O O Si Si O O O Si O O Si Si Si Si O O O Si Si O O O O O O O O O Si O Si O O O O O O Si Si Si O Si O Si O Si O O Si O Si Si O O O O O O O Hf Hf O O O Hf O O O Hf O Hf Hf O O O O Hf O Hf O O Hf O Hf O Hf O O Hf O Hf O O O O O O Hf O O O O Hf Hf Hf O O O O O Hf O Hf O O O Hf Hf Hf O O Hf O Hf O O O O O Li Li Sn O O Sn O O O Sn O O Sn O O O Sn Sn O O O", "tags": "010101000100110001111001111100000010100001110011001100111000000011110011212111122111122221111111211112222122122221112211222111121211211221221121111111111111111111111", "positions_angstrom": [[1.491, 1.993, 8.873], [2.511, 4.082, 10.542], [9.067, 2.102, 5.367], [2.353, 7.31, 13.64], [9.126, 8.83, 7.525], [2.671, 6.051, 12.58], [10.117, 4.784, 8.249], [3.852, 3.66, 6.536], [1.049, 8.034, 7.591], [4.836, 8.548, 10.239], [8.272, 7.332, 5.524], [5.706, 0.946, 8.094], [7.444, 1.905, 10.051], [0.313, 10.188, 8.821], [5.2, 6.271, 7.15], [8.322, 10.027, 5.329], [3.523, 3.583, 8.096], [0.754, 0.851, 9.788], [2.122, 4.613, 12.084], [0.502, 4.562, 12.245], [7.29, 7.954, 11.032], [2.605, 4.09, 5.624], [10.39, 8.672, 8.527], [1.559, 0.137, 10.994], [9.106, 6.306, 11.743], [8.65, 2.054, 11.128], [6.272, 9.138, 10.608], [9.68, 4.865, 11.373], [1.323, 4.971, 5.998], [8.034, 4.657, 5.721], [4.728, 7.453, 6.145], [4.507, 6.543, 8.598], [7.152, 0.854, 8.845], [3.943, 8.838, 6.44], [2.419, 7.308, 9.916], [4.949, 4.838, 6.446], [10.129, 4.773, 9.825], [9.481, 3.463, 7.545], [6.614, 1.457, 5.648], [8.233, 0.871, 7.626], [0.058, 4.29, 5.259], [7.15, 9.87, 9.456], [8.544, 9.966, 14.488], [3.726, 7.854, 9.274], [1.112, 4.947, 7.626], [1.286, 8.006, 5.979], [10.016, 1.679, 10.407], [3.82, 1.789, 10.211], [4.82, 10.1, 6.014], [6.773, 6.34, 7.412], [8.677, 3.602, 11.673], [9.829, 7.911, 9.842], [9.26, 3.594, 5.928], [5.319, 1.043, 6.504], [2.868, 2.812, 9.426], [0.938, 7.061, 14.391], [1.786, 10.223, 12.551], [9.29, 6.03, 7.609], [9.034, 8.709, 5.9], [0.013, 8.662, 5.251], [8.076, 6.075, 6.528], [2.578, 8.879, 5.59], [1.52, 6.485, 5.501], [8.101, 0.973, 6.003], [5.963, 10.281, 11.721], [9.348, 10.299, 13.153], [8.895, 7.823, 11.175], [5.14, 5.349, 15.019], [3.565, 8.89, 8.02], [4.25, 2.17, 6.108], [2.19, 8.679, 12.762], [8.6, 1.156, 12.498], [7.013, 5.407, 23.043], [5.481, 0.049, 14.313], [4.301, 5.644, 23.143], [4.079, 5.388, 19.481], [6.094, 7.543, 16.26], [3.734, 10.234, 21.055], [7.934, 7.928, 18.69], [4.418, 1.742, 23.182], [8.325, 0.293, 23.185], [7.778, 3.694, 19.897], [2.586, 1.773, 18.686], [2.204, 8.129, 18.87], [0.098, 3.45, 18.315], [7.082, 7.335, 22.356], [1.519, 3.6, 21.574], [5.379, 7.357, 23.576], [0.099, 3.524, 23.162], [0.909, 8.771, 17.147], [0.54, 7.576, 19.9], [4.146, 0.348, 19.134], [2.4, 6.761, 17.369], [6.164, 8.627, 18.3], [8.439, 1.308, 20.835], [7.306, 4.82, 17.006], [9.675, 9.115, 22.978], [7.272, 4.107, 14.269], [2.118, 3.506, 17.875], [8.274, 2.552, 17.546], [9.363, 2.087, 19.218], [8.141, 8.093, 23.749], [8.428, 6.217, 21.212], [9.291, 5.144, 22.737], [5.808, 1.991, 21.749], [1.376, 0.305, 17.51], [2.832, 2.151, 22.101], [5.011, 5.431, 21.328], [9.221, 5.956, 15.566], [2.447, 5.057, 22.58], [3.096, 0.033, 23.342], [8.6, 9.048, 21.268], [6.503, 3.913, 21.595], [3.415, 10.491, 16.993], [2.365, 4.23, 19.777], [5.279, 3.764, 19.704], [10.374, 6.804, 23.222], [4.29, 8.971, 22.812], [9.383, 4.198, 16.759], [4.262, 6.447, 16.454], [4.748, 3.692, 23.657], [5.609, 0.052, 23.303], [8.136, 3.331, 22.641], [4.254, 2.532, 15.24], [10.091, 0.636, 18.203], [9.293, 6.849, 19.522], [5.169, 6.653, 18.386], [9.502, 1.836, 22.519], [3.449, 7.401, 14.826], [0.323, 0.387, 23.13], [2.941, 6.905, 20.314], [6.772, 9.123, 14.88], [6.945, 0.151, 21.677], [0.565, 6.852, 16.307], [9.839, 3.135, 14.996], [2.994, 7.385, 23.038], [1.804, 0.255, 21.609], [1.646, 2.023, 16.291], [1.411, 6.862, 21.831], [5.916, 8.806, 21.409], [0.431, 1.905, 20.911], [0.16, 5.168, 21.166], [0.953, 8.831, 21.945], [6.108, 10.413, 19.484], [8.546, 2.939, 13.707], [2.488, 5.654, 9.168], [6.548, 3.366, 18.238], [3.809, 4.615, 17.492], [5.42, 2.828, 12.344], [4.91, 0.845, 16.059], [0.435, 0.174, 13.393], [5.3, 1.857, 17.77], [3.005, 0.663, 13.048], [7.226, 5.951, 15.196], [2.55, 3.536, 13.27], [6.361, 9.954, 16.744], [5.367, 3.625, 14.106], [9.382, 9.055, 12.115], [1.864, 10.074, 19.417], [7.147, 7.444, 13.909], [4.563, 1.121, 11.964], [1.28, 3.216, 14.773], [1.184, 4.697, 16.169], [4.131, 8.874, 18.694], [9.986, 5.922, 17.907]]}, "structure_after_r2SCAN": {"cell_angstrom": [10.5, 10.5, 29.0], "elements": "O O O Si O O Si Si O O O O O O Si O O Si Si O O O Si O O Si Si Si Si O O O Si Si O O O O O O O O O Si O Si O O O O O O Si Si Si O Si O Si O Si O O Si O Si Si O O O O O O O Hf Hf O O O Hf O O O Hf O Hf Hf O O O O Hf O Hf O O Hf O Hf O Hf O O Hf O Hf O O O O O O Hf O O O O Hf Hf Hf O O O O O Hf O Hf O O O Hf Hf Hf O O Hf O Hf O O O O O Li Li Sn O O Sn O O O Sn O O Sn O O O Sn Sn O O O", "tags": "010101000100110001111001111100000010100001110011001100111000000011110011212111122111122221111111211112222122122221112211222111121211211221221121111111111111111111111", "positions_angstrom": [[1.491, 1.993, 8.873], [2.556, 4.117, 10.469], [9.067, 2.102, 5.367], [2.502, 7.462, 13.437], [9.126, 8.83, 7.525], [2.803, 6.172, 12.41], [10.117, 4.784, 8.249], [3.852, 3.66, 6.536], [1.049, 8.034, 7.591], [4.8, 8.542, 10.228], [8.272, 7.332, 5.524], [5.706, 0.946, 8.094], [7.387, 1.955, 10.02], [0.302, 10.195, 8.775], [5.2, 6.271, 7.15], [8.322, 10.027, 5.329], [3.523, 3.583, 8.096], [0.69, 0.884, 9.731], [2.214, 4.735, 11.969], [0.591, 4.644, 12.202], [7.275, 7.826, 10.833], [2.605, 4.09, 5.624], [10.39, 8.672, 8.527], [1.441, 0.219, 10.97], [9.134, 6.325, 11.752], [8.618, 2.106, 11.063], [6.261, 9.06, 10.588], [9.729, 4.899, 11.366], [1.323, 4.971, 5.998], [8.034, 4.657, 5.721], [4.728, 7.453, 6.145], [4.507, 6.543, 8.598], [7.152, 0.854, 8.845], [3.943, 8.838, 6.44], [2.392, 7.254, 9.865], [4.949, 4.838, 6.446], [10.157, 4.794, 9.819], [9.481, 3.463, 7.545], [6.614, 1.457, 5.648], [8.233, 0.871, 7.626], [0.058, 4.29, 5.259], [7.135, 9.898, 9.506], [8.367, 9.998, 14.345], [3.699, 7.841, 9.262], [1.112, 4.947, 7.626], [1.286, 8.006, 5.979], [9.931, 1.721, 10.268], [3.811, 1.753, 10.276], [4.82, 10.1, 6.014], [6.773, 6.34, 7.412], [8.729, 3.636, 11.639], [9.858, 7.886, 9.826], [9.26, 3.594, 5.928], [5.319, 1.043, 6.504], [2.898, 2.774, 9.437], [1.113, 7.17, 14.209], [1.715, 10.313, 12.503], [9.29, 6.03, 7.609], [9.034, 8.709, 5.9], [0.013, 8.662, 5.251], [8.076, 6.075, 6.528], [2.578, 8.879, 5.59], [1.52, 6.485, 5.501], [8.101, 0.973, 6.003], [5.971, 10.088, 11.824], [9.258, 10.313, 13.061], [8.866, 7.8, 11.112], [5.123, 5.539, 14.745], [3.565, 8.89, 8.02], [4.25, 2.17, 6.108], [2.249, 8.801, 12.548], [8.58, 1.201, 12.42], [7.068, 5.579, 22.778], [5.332, 0.392, 14.034], [4.356, 5.816, 22.878], [4.135, 5.578, 19.236], [6.171, 7.712, 15.968], [3.797, 10.431, 20.788], [7.976, 8.164, 18.401], [4.472, 1.913, 22.917], [8.38, 0.464, 22.92], [7.826, 3.858, 19.617], [2.614, 1.964, 18.455], [2.257, 8.319, 18.596], [0.117, 3.649, 18.076], [7.137, 7.506, 22.091], [1.573, 3.772, 21.308], [5.434, 7.529, 23.311], [0.153, 3.696, 22.897], [0.893, 8.967, 16.898], [0.604, 7.746, 19.631], [4.18, 0.528, 18.882], [2.446, 7.008, 17.044], [6.198, 8.824, 17.989], [8.479, 1.482, 20.576], [7.32, 5.018, 16.739], [9.73, 9.286, 22.713], [7.271, 4.285, 14.032], [2.137, 3.696, 17.656], [8.301, 2.75, 17.264], [9.378, 2.285, 18.965], [8.196, 8.264, 23.484], [8.483, 6.389, 20.947], [9.346, 5.316, 22.471], [5.863, 2.163, 21.484], [1.354, 0.494, 17.28], [2.886, 2.323, 21.836], [5.066, 5.603, 21.063], [9.231, 6.174, 15.302], [2.501, 5.229, 22.315], [3.15, 0.205, 23.077], [8.655, 9.22, 21.002], [6.558, 4.085, 21.329], [3.368, 10.658, 16.75], [2.42, 4.442, 19.524], [5.334, 3.949, 19.435], [10.429, 6.976, 22.957], [4.345, 9.143, 22.547], [9.4, 4.418, 16.532], [4.308, 6.623, 16.218], [4.803, 3.863, 23.392], [5.664, 0.224, 23.037], [8.191, 3.503, 22.376], [4.288, 2.801, 15.115], [10.069, 0.813, 17.956], [9.318, 7.108, 19.284], [5.221, 6.84, 18.105], [9.557, 2.008, 22.254], [3.657, 7.691, 14.539], [0.378, 0.558, 22.865], [3.009, 7.108, 20.035], [6.53, 9.239, 14.475], [7.0, 0.323, 21.412], [0.565, 7.072, 16.086], [9.861, 3.332, 14.781], [3.049, 7.556, 22.773], [1.859, 0.427, 21.344], [1.662, 2.202, 16.061], [1.465, 7.034, 21.566], [5.97, 8.977, 21.144], [0.47, 2.093, 20.638], [0.221, 5.339, 20.907], [1.007, 9.002, 21.68], [6.159, 10.575, 19.172], [8.507, 3.018, 13.605], [2.556, 5.6, 9.076], [6.582, 3.55, 17.964], [3.814, 4.826, 17.247], [5.49, 2.811, 12.229], [4.835, 1.073, 15.857], [0.341, 0.107, 13.367], [5.33, 2.024, 17.56], [2.862, 0.824, 13.012], [7.242, 6.133, 14.921], [2.675, 3.71, 13.178], [6.2, 10.105, 16.351], [5.363, 3.811, 13.878], [9.253, 9.094, 12.001], [1.892, 10.25, 19.16], [7.036, 7.561, 13.573], [4.604, 1.066, 12.1], [1.293, 3.424, 14.577], [1.187, 4.893, 15.966], [4.18, 9.06, 18.426], [9.995, 6.145, 17.669]]}, "run_times": ["melt and quench of 2 cells with the learned potential PET-MAD, 64 runs (165 atoms): 2,043 to 7,352 s each on 4 vCPUs (AMD EPYC, Intel Xeon).", "r²SCAN relaxation, 126 runs (165 atoms): 115 to 735 s each on 16 vCPUs (AMD EPYC, Intel Xeon).", "HSE06 single point, 3 runs (165 atoms): 440 to 572 s each on 16 vCPUs (AMD EPYC)."]}